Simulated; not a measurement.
{"formula": "Ca12Cu6Ga", "space_group": "Im-3", "property": "relaxed structure and formation energy", "method": {"name": "r²SCAN", "program": "dft", "known_error": "On alloys and other crystals with few anions or none in our tests, it missed measured formation enthalpies by 0.05 eV per atom and volumes by 1.5% on average. Its competing phases and elements may have used any of our builds. Put on one zero, their energies agreed within 0.13 meV per atom in nine of ten, but about one magnetic run in fifty ended in another state."}, "notes": ["A learned potential took the relaxation's first steps, and DFT finished it. No distortion of lower symmetry was looked for, except any that an order of spins or orbitals brings, so the crystal may be unstable against one.", "The hull is built from a list of measured and predicted phases of these elements, in the same method. Most of those were relaxed by a learned potential and then loosely by DFT, which in a few left the potential's cell as it was.", "In our tests the cohesive energies of 22 transition metals missed by 0.4 eV per atom on average, and a compound carries its elements' errors in proportion.", "The states at the Fermi level are averaged over about 0.1 eV.", "The formation energy is relative to fcc Ca, fcc Cu and α-Ga.", "Our list of phases has no other structure of this formula, so none was compared."], "structure": {"cell": {"a": 10.212}, "sites": [["Ca", "24g", 0, 0.1827, 0.2965], ["Cu", "12e", 0.1161, 0, 0.5], ["Ga", "2a", 0, 0, 0]], "relaxed_in": "r²SCAN", "before_relaxation": {"source": "a calculated one from the Alexandria database", "space_group": "Im-3", "cell": {"a": 10.239}, "sites": [["Ca", "24g", 0, 0.1828, 0.2953], ["Cu", "12e", 0.1184, 0, 0.5], ["Ga", "2a", 0, 0, 0]]}}, "values": {"formation_energy_eV_per_atom": -0.082, "energy_above_hull_meV_per_atom": 60, "cohesive_energy_eV_per_atom": 2.78, "band_gap_eV": 0.0, "states_at_fermi_level_per_eV_per_atom": 0.76, "unenhanced_sommerfeld_coefficient_mJ_per_K2_per_mol_of_atoms": 1.8, "density_g_per_cm3": 2.91, "volume_Å3_per_atom": 28.02, "magnetic_order": "none", "dimensions_of_bonding": 3, "is_polar": false, "nearest_neighbours_Å": {"Cu–Cu": 2.37, "Ca–Cu": 2.92, "Ca–Ga": 3.56}, "neighbours": {"Ca": "4 Cu (1 at 2.92, 2 at 3.03 and 1 at 3.73 Å), 1 Ga at 3.56 Å and 5 Ca (1 at 3.73 and 4 at 3.74 Å)", "Cu": "1 Cu at 2.37 Å and 8 Ca (2 at 2.92, 4 at 3.03 and 2 at 3.73 Å)", "Ga": "12 Ca at 3.56 Å [icosahedron]"}, "lowest_mixture_of_other_formulas": [{"formula": "Ca2Cu", "space_group": "Pnma", "share_of_atoms": 0.545, "formation_energy_eV_per_atom": -0.084, "structure_is_from": "the Materials Project"}, {"formula": "CaCu", "space_group": "P2_1/m", "share_of_atoms": 0.268, "formation_energy_eV_per_atom": -0.108, "structure_is_from": "the Materials Project"}, {"formula": "Ca28Ga11", "space_group": "Imm2", "share_of_atoms": 0.187, "formation_energy_eV_per_atom": -0.362, "structure_is_from": "the Materials Project"}], "energy_above_that_mixture_meV_per_atom": 60}, "notes_on_the_results": {"notes": ["No lower state came from starting with parallel spins."]}, "run_times": {"relaxation_and_ground_state": ["The learned potential PET-MAD, first guess at the structure, which DFT may not use (19 atoms): 13 s on 4 vCPUs (Intel Xeon).", "r²SCAN single point, 4 runs (19 atoms): from 15 s (4×4×4 k-mesh, light settings) to 41 s (4×4×4 k-mesh, spin-polarised, light settings) on 4 vCPUs (Intel Xeon), summing to 2.1 min.", "r²SCAN relaxation, 2 runs (19 atoms): 14 s (5×5×5 k-mesh, 4 steps) and 15 s (6×6×6 k-mesh, 2 steps) on 16 vCPUs (Intel Xeon).", "r²SCAN single point with band energies (19 atoms, 5×5×5 k-mesh, bands at 35 k-points): 18 s on 16 vCPUs (Intel Xeon).", "Together these used 22 vCPU-minutes."]}}